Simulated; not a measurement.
{"formula": "BaAl4S7", "space_group": "Pmn2_1", "property": "point defect", "of": {"defect": "Al vacancy", "site": ["Al", "4b", 0.2479, 0.1848, 0.4179]}, "method": {"name": "HSE06 supercell at one k-point, with the atoms held where r²SCAN left them after a search in PBEsol, and corrected for its size", "program": "VASP 6.6.1, with our DFT code for the band gap and the permittivities, and pydefect 0.10.1 for the correction", "known_error": "This sort of defect wasn't checked systematically, but donors' levels deeper than 0.1 eV were 0.3 eV from measured ones on average, and anion vacancies' 0.5 eV."}, "notes": ["At a charge of −1 or above, the vacancy's holes can bond the anions around it in many ways. So further starting structures brought those anions together, or moved one towards the empty site. The most promising new structures, if any, were also relaxed in r²SCAN, and count where it finds them clearly lower. A still lower one isn't ruled out.", "The remaining notes are on the crystal's structure and ground state.", "The gap in r²SCAN is typically 20 to 30% too narrow, by our tests."], "caution": "Some of these results are doubtful; see the notes after them.", "values": {"host_band_gap_eV": 4.15, "stable_charges": [3, 2, 1, -1, -3], "transition_levels": [{"charges": "+3/+2", "above_valence_band_eV": 0.36, "below_conduction_band_eV": 3.79}, {"charges": "+2/+1", "above_valence_band_eV": 0.54, "below_conduction_band_eV": 3.61}, {"charges": "+1/-1", "above_valence_band_eV": 1.4, "below_conduction_band_eV": 2.75}, {"charges": "-1/-3", "above_valence_band_eV": 2.16, "below_conduction_band_eV": 1.99}]}, "structure": {"cell": {"a": 14.908, "b": 6.253, "c": 5.924}, "sites": [["Ba", "2a", 0, 0.1566, 0], ["Al", "4b", 0.1194, 0.6711, 0.4009], ["Al", "4b", 0.2479, 0.1848, 0.4179], ["S", "2a", 0, 0.856, 0.5152], ["S", "4b", 0.1168, 0.3283, 0.5058], ["S", "4b", 0.1193, 0.6939, 0.0232], ["S", "4b", 0.2511, 0.1672, 0.0286]], "relaxed_in": "r²SCAN", "starting_structure": "a measured one from the Crystallography Open Database"}, "ground_state": {"method": "r²SCAN", "program": "our DFT code", "energy_above_hull_meV_per_atom": 0, "magnetic_order": "none"}, "notes_on_the_results": {"notes": ["Charges from +3 to −3 were calculated, in a supercell of 96 atoms whose images lie 12.5 Å apart. There, at one mean-value k-point, away from Γ, VASP relaxed 51 defect structures with PBEsol, and then, with r²SCAN, the best at each charge that the defect held. A relaxation stops, often at its first step in the second functional, once it is predicted to gain under 4 meV more in the first or 8 meV in the second, and that gain is counted. One that runs out of steps may have up to 50 meV left. The size correction (after Kumagai and Oba) uses a static permittivity of 11.4 to 14.5 by axis. Of two sites it is on the one that is lowest at a charge of −3, by 0.60 eV in PBEsol. Its other charges were started only there, and on another site its levels may differ.", "VASP then ran HSE06 on seven of the defect's structures and on the perfect cell, with the atoms held. Those are the states that were stable in r²SCAN or might become so, and the hybrid hasn't tested any other charge. The valence-band top is the perfect cell's highest level, moved by r²SCAN's step from its k-point to the true top, and the gap of 4.2 eV is HSE06's by our DFT code.", "As the Fermi level rises through the gap, the defect's charge goes from +3 to +2, then +1, then −1, then −3. (+3/+2) lies 0.36 eV above the valence-band top and 3.79 eV below the conduction-band bottom. (+2/+1) lies 0.54 eV above the valence-band top and 3.61 eV below the conduction-band bottom. (+1/−1) lies 1.40 eV above the valence-band top and 2.75 eV below the conduction-band bottom. It takes more than one electron at once (negative U), and there the charge 0 lies 0.42 eV higher. (−1/−3) lies 2.16 eV above the valence-band top and 1.99 eV below the conduction-band bottom. It takes more than one electron at once (negative U), and there the charge −2 lies 0.58 eV higher.", "Counting from the valence-band top, the study from r²SCAN's energies, in the same gap, has (+3/+2) at 0.28 eV; (+2/+1) at 0.69 eV; (+1/−1) at 1.38 eV; (−1/−3) at 2.12 eV.", "At a charge of −3, its 4 nearest S (at first 2.21 to 2.31 Å away) move about 0.05 Å outwards. At a charge of −1, one S atom nearby moves 1.1 Å towards the site, and then has 1 S at 2.09 Å and 1 Al at 2.26 Å, while one other S atom moves 0.8 Å towards the site. At a charge of +1, one S atom nearby moves 2.2 Å, into the empty site, and then has 2 S at 2.04 to 2.11 Å. At a charge of +2, with one unpaired electron and 84% of the atoms' spin on two S, one S atom nearby moves 2.3 Å, into the empty site, and then has 2 S at 2.03 to 2.12 Å. At a charge of +3, one S atom nearby moves 2.3 Å, into the empty site, and then has 3 S at 2.02 to 2.18 Å.", "At a charge of +3 it has in effect become S on Al's site beside a vacancy of S. No barrier to that change was calculated, so a plain vacancy may persist, with other levels. Only the nearest neighbours are listed, so longer bonds may be left out.", "The charge +2 is stable by only 0.09 eV, which is within this method's error, so it may not be stable at all. In the study in r²SCAN, the last hole at a charge of +3 is bound hardly more deeply, if at all, than one that traps itself in the perfect crystal, which gains 0.49 eV with its self-interaction avoided. So it may belong or pass to the host, and that charge may not be stable. HSE06 often makes so wide a gap too narrow, by a few tenths of an eV or, in the widest, by over 2 eV, so levels may lie further from one edge or both than is given, and one just inside the true gap may be missed."]}, "run_times": {"this_property": ["Our DFT code, r²SCAN single point (24 atoms, 18 k-points): 18 s on 4 vCPUs (AMD EPYC).", "Our DFT code, HSE06 single point with band energies (24 atoms, 12 k-points, bands at 3 k-points): 92 s on 16 vCPUs (AMD EPYC).", "Our DFT code, r²SCAN single point with band energies (24 atoms, 36 k-points, bands at 4 k-points): 26 s on 4 vCPUs (AMD EPYC).", "Our DFT code, r²SCAN DFPT Γ-point phonons, permittivity and Born charges with their ground state (24 atoms, 18 k-points, further k-points of its own for the field's response): 72 s on 16 vCPUs (AMD EPYC).", "Our DFT code, r²SCAN DFPT Γ-point phonons with their ground state (24 atoms, 72 k-points): 2.1 min on 16 vCPUs (AMD EPYC).", "pydefect, finite-size charge corrections, 63 runs: 2 to 3 s each on 4 vCPUs, summing to 2.6 min.", "Its runs, timed or not, include those on the perfect crystal, and the semilocal search for the defect's structures."]}}